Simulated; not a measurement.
{"formula": "Sr5Ge2N6", "space_group": "C2/c", "property": "Seebeck coefficient against doping and temperature", "of": {"carriers": "holes"}, "method": {"name": "Boltzmann equation at a constant relaxation time, on HSE06's bands with spin–orbit coupling, as our own script fitted them to its levels and r²SCAN's", "program": "The DFT code and BoltzTraP2 26.3.1", "known_error": "In our only tests with gaps over 1 eV in r²SCAN, on three oxides and TiCoSb, whose gaps reach 2.2 eV, it fell short of all 14 measured coefficients, typically by a third. Our checks add no k-points between the lines that a note describes, so a value can occasionally be off by several times what they show, above all where many bands cross near an edge, as in a supercell."}, "notes": ["Each mass is that of one parabolic band with as many holes and the same conductivity or Seebeck coefficient.", "The values without an axis are for grains of all orientations side by side. In so low a symmetry the axes are the conductivity's principal ones, which are found anew at each doping and temperature.", "While one sign of carrier conducts, the coefficient depends on how the relaxation time changes with energy, and not on its length. The second set of values has scattering in proportion to the density of states, which in doped crystals missed measurements by more, nearly always falling short, and sometimes had the wrong sign.", "The highest power factor is sought among the dopings of 10¹⁷ to 10²¹ per cm³ that give the coefficient the carriers' own sign, and leave the Fermi level within 0.5 eV of the gap.", "Doping only moves the Fermi level in the static crystal's bands, which is crude at 10²¹ per cm³. Phonon drag and polarons are left out, and whether the crystal can be so doped or so heated isn't calculated.", "The remaining notes are on the crystal's structure and ground state.", "The gap in r²SCAN is typically 20 to 30% too narrow, by our tests."], "values": {"net_doping_per_cm3": [1e+18, 1e+19, 1e+20, 1e+21], "seebeck_coefficient_microvolt_per_K": {"300 K": [604, 406, 215, 74], "600 K": [695, 497, 301, 121], "900 K": [747, 549, 351, 162]}, "seebeck_coefficient_with_scattering_by_density_of_states_microvolt_per_K": {"300 K": [557, 359, 167, 4], "600 K": [634, 436, 239, 53], "900 K": [686, 488, 290, 98]}, "seebeck_coefficient_by_axis_microvolt_per_K": {"best conducting": {"300 K": [596, 398, 206, 59], "600 K": [680, 482, 286, 104], "900 K": [729, 531, 333, 142]}, "second": {"300 K": [622, 425, 234, 100], "600 K": [722, 524, 328, 145], "900 K": [773, 575, 377, 186]}, "third": {"300 K": [629, 431, 237, 83], "600 K": [716, 518, 321, 138], "900 K": [770, 571, 374, 185]}}, "conductivity_over_relaxation_time_1e18_per_ohm_m_s": {"300 K": [0.015, 0.15, 1.5, 11], "600 K": [0.011, 0.11, 1.1, 8.1], "900 K": [0.0074, 0.074, 0.72, 5.9]}, "conductivity_over_relaxation_time_by_axis_1e18_per_ohm_m_s": {"best conducting": {"300 K": [0.032, 0.32, 3.1, 20], "600 K": [0.021, 0.21, 2.0, 14], "900 K": [0.013, 0.13, 1.3, 9.8]}, "second": {"300 K": [0.0097, 0.097, 0.96, 9.2], "600 K": [0.0083, 0.083, 0.82, 7.2], "900 K": [0.0064, 0.064, 0.63, 5.6]}, "third": {"300 K": [0.0043, 0.043, 0.44, 4.1], "600 K": [0.0037, 0.037, 0.36, 3.1], "900 K": [0.0028, 0.027, 0.27, 2.4]}}, "fermi_level_below_the_valence_band_top_eV": {"300 K": [-0.12, -0.06, 0.01, 0.12], "600 K": [-0.31, -0.19, -0.06, 0.08], "900 K": [-0.52, -0.34, -0.16, 0.03]}, "conductivity_mass_in_electron_masses": {"300 K": [1.8, 1.8, 1.9, 2.6], "600 K": [2.6, 2.6, 2.7, 3.5], "900 K": [3.8, 3.8, 3.9, 4.8]}, "seebeck_mass_in_electron_masses": {"300 K": [2.4, 2.4, 2.4, 2.5], "600 K": [2.4, 2.4, 2.4, 2.3], "900 K": [2.4, 2.4, 2.4, 2.3]}, "highest_power_factor_over_relaxation_time_1e10_W_per_m_K2_s": {"300 K": 7.6, "600 K": 14, "900 K": 16}, "doping_at_that_power_factor_per_cm3": {"300 K": 2e+20, "600 K": 5e+20, "900 K": 7e+20}, "seebeck_coefficient_at_that_power_factor_microvolt_per_K": {"300 K": 152, "600 K": 177, "900 K": 189}, "gap_of_these_bands_eV": 2.51}, "structure": {"cell": {"a": 10.381, "b": 6.556, "c": 13.561, "beta": 100.17}, "sites": [["Sr", "4e", 0, 0.1215, 0.25], ["Sr", "8f", 0.0581, 0.2344, 0.9968], ["Sr", "8f", 0.1553, 0.4122, 0.7155], ["Ge", "8f", 0.223, 0.3746, 0.4239], ["N", "8f", 0.0564, 0.4613, 0.373], ["N", "8f", 0.1484, 0.0435, 0.6483], ["N", "8f", 0.2169, 0.0744, 0.4364]], "relaxed_in": "r²SCAN", "starting_structure": "a calculated one from the Materials Project"}, "ground_state": {"method": "r²SCAN", "program": "dft", "energy_above_hull_meV_per_atom": 0, "magnetic_order": "none"}, "notes_on_the_results": {"notes": ["The bands are r²SCAN's, corrected by a fit to HSE06's own levels at 34 k-points. Near the edges the fit misses a point that is left out of it by about 3 meV, on average.", "The bands have a gap of 2.51 eV, against a gap of 1.86 eV in r²SCAN with spin–orbit coupling.", "The sums count the calculated bands' states within 1.2 eV of the band edges, with BoltzTraP2's limit on the Fermi function's argument (fd._FD_XMAX) set to 60. For the second set, our script finds the mean squared velocity at each energy in bins of 0.005 meV, on up to eight randomly shifted k-meshes.", "BoltzTraP2 interpolated the bands from 1,317 k-points that symmetry leaves distinct, and misses further points near the edges by about 1 meV. The crystal's lattice planes lie up to 13.3 Å apart, so each k-point near a band edge was put on a line of 16 across the zone, at right angles to those planes. As a check, the sums were repeated with lines of half as many, and with a Fourier series that is smoother from one line to the next, each time with other random shifts. That changes the given tables of Seebeck coefficients and conductivities by 3% or less, with a coefficient's size taken as at least 86 μV/K and at most 500."]}, "run_times": {"this_property": ["r²SCAN+SOC single point with band energies, 5 runs (26 atoms, 24 k-points): from 15 s (bands at 4 k-points) to 66 s (bands at 53 k-points) on 16 vCPUs (AMD EPYC), summing to 3.6 min.", "Gaussian-process model of a hybrid's correction to the bands, 3 runs: 1 to 2 s each on 4 vCPUs (AMD EPYC), summing to 5 s.", "HSE06+SOC single point with band energies, 4 runs (26 atoms, 9 k-points, light settings): from 81 s (bands at 6 k-points) to 1.9 min (bands at 9 k-points) on 32 vCPUs (AMD EPYC), summing to 6.7 min.", "r²SCAN+SOC single point with band energies, 17 runs (26 atoms, 24 k-points): from 58 s to 5.2 min (both of those: bands at 70 k-points) on 16 vCPUs (Intel Xeon), summing to 55 min.", "BoltzTraP2, band interpolation and Boltzmann transport, 3 runs (26 atoms, 18 bands): from 16 s (665 irreducible k-points) to 31 s (1,317 irreducible k-points) on 4 vCPUs (AMD EPYC), summing to 71 s.", "Together these used 19 vCPU-hours."]}}